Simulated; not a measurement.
{"formula": "CoNiZn2", "space_group": "I4/mmm", "property": "optical response and colour of a metal", "method": {"name": "r²SCAN", "program": "dft", "known_error": "In our tests on 21 metals, its reflectance near 633 nm missed the measured one by 4 percentage points in the median, but by 19 to 28 in copper, TiN and AuAl₂, and in an earlier test by 38 in VN."}, "notes": ["The spectrum is that of independent particles, without local fields or spin–orbit coupling. The free electrons' damping isn't calculated, but taken as 0.1 eV. The transitions between bands are smeared by 0.1 eV, and their lifetimes, which would smooth peaks and dips, are left out.", "A reflectance is a flat surface's at normal incidence, and the colour is that of its mirror reflection in daylight. They and ε are means over polarisations. The film is free-standing and has that mean ε, and the sunlight is AM1.5G. The sphere is far smaller than the wavelength, and a value for a range is a mean over photon energy. The dip is the lowest clear local minimum from 390 to 750 nm, and its place is only rough.", "These are the figures of the magnetic order that is given, and can change much with that order. The plasma energy and colour can be far off if the moments are false.", "The lowest plasmon is taken as the first energy at which ε₁ rises through zero with an ε₂ under 2, or under 5 if that zero is sharp. The strongest peak of energy loss can lie far higher. Over 8 eV ε₁ often grazes zero, so the plasmon can be many eV wide, and another zero could have counted. Its energy hasn't been tested against measurement.", "The remaining notes are on the crystal's structure and ground state.", "r²SCAN puts the magnetic metals Cr, Fe and Co too low in energy beside many of their compounds, so one that has been made can seem unstable, most of all where that element is among its competing phases.", "r²SCAN can give a metal moments that are too large, or that the real one lacks, and can choose the wrong order."], "caution": "The crystal's structure or ground state is in some doubt; see the notes after the results.", "structure": {"cell": {"a": 3.786, "c": 6.649}, "sites": [["Co", "2a", 0, 0, 0], ["Ni", "2b", 0, 0, 0.5], ["Zn", "4d", 0, 0.5, 0.25]], "relaxed_in": "r²SCAN", "starting_structure": "a calculated one from the Open Quantum Materials Database"}, "values": {"unscreened_plasma_energy_of_free_electrons_eV": 3.91, "least_unscreened_plasma_energy_over_polarisations_eV": 3.4, "polarisation_of_plasmon_and_onset": "across c", "lowest_plasmon_eV": 14.58, "interband_onset_eV": null, "reflectance_percent": {"450 nm": 43, "550 nm": 58, "633 nm": 62, "650 nm": 62}, "permittivity_at_633_nm": {"ε1": -8.2, "ε2": 19}, "dip_in_reflectance": {"wavelength_nm": 420, "reflectance_percent": 41}, "interband_ε2": {"0.5 eV": 48, "0.75 eV": 45, "1 eV": 47, "1.25 eV": 47, "1.5 eV": 32, "2 eV": 18, "3 eV": 10, "5 eV": 7.5}, "plasmonic_quality_−ε1/ε2_at_633_nm": 0.44, "colour_CIELAB": {"L*": 81, "a*": -1, "b*": 14, "C*": 14}, "sunlight_absorbed_by_an_opaque_piece_percent": 39, "daylight_through_a_10_nm_film_percent": 29, "width_of_hyperbolic_range_eV": 0.0, "absorption_of_a_small_sphere_in_water_um2_per_um3": {"400 to 700 nm": 20, "700 to 1350 nm": 4.3}, "mean_interband_ε2_from_800_to_2500_nm": 44}, "ground_state": {"method": "r²SCAN", "program": "dft", "energy_above_hull_meV_per_atom": 60, "magnetic_order": "antiferromagnetic"}, "notes_on_the_results": {"notes": ["The free electrons' plasma energy is 3.91 eV (4.1 across c and 3.4 along c). The plasmon is given for light polarised across c, where the crystal conducts best. That polarisation's ε₁ first rises through zero at 2.66 eV, but with an ε₂ of 9.4 that is too damped to count as a plasmon. The lowest zero that is sharp, or has little loss, is the plasmon at 14.58 eV.", "Up to 8 eV, the mean ε₂ of the transitions between bands has a local peak of 12 at 3.6 eV. For light polarised across c, the ε₂ of the transitions between bands is already over 1 at 0.3 eV, the lowest energy that is looked at, so no onset is given. A clear window, in which it stays under 1 just above the plasmon, is looked for only where the plasmon lies under 5 eV.", "At 633 nm, by axis, ε is −5.6 + 17i across c and −13 + 22i along c. Depending on the polarisation, it reflects 58% across c and 69% along c, a contrast of 10 points by the unrounded values.", "The absorption of a small sphere of it in water has no strong, clear peak between 0.5 and 5 eV, but rises to 65 μm² per μm³ by 5 eV. The sphere's plasmon needs ε₁ near −3.5 and a small ε₂.", "From 2.66 eV to 4.01 eV, ε₁ is negative for one polarisation and positive for another, and that is the widest of several such stretches. But to count as hyperbolic it has to be larger in size than ε₂ in both, and no such range is 0.05 eV wide. Within that stretch it comes nearest at 3.04 eV, where ε is 3.3 + 9.8i across c and −2.9 + 11i along c.", "The remaining notes are on the crystal's structure and ground state.", "The crystal's relaxation began in space group Fm-3m with 4 atoms in the primitive cell, and didn't keep that symmetry.", "The pattern of the opposed spins is in doubt, since the order that was lowest in rougher runs seems to lack a change of structure by which the ground state gained."]}, "run_times": {"this_property": ["r²SCAN single point with independent-particle optics (8 atoms, 968 k-points, 484-point k-mesh for the optics, 113 bands, k·p interpolation between the k-points, spin-polarised): 2.1 min on 4 vCPUs (AMD EPYC)."]}}